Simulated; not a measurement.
{"material": "C49-TiSi₂ on InP(001)", "family": "semiconductors under one contact", "design": {"semiconductor": "InP", "face": "(001)", "contact": "C49-TiSi2"}, "name": "C49-TiSi₂ on InP(001)", "semiconductor": "InP", "semiconductor_face": "(001)", "contact": "C49-TiSi2", "contact_structure": "C49", "contact_space_group": "Cmcm", "spin": "none, so any magnetic order is left out", "terminating_element": null, "segregated_element": null, "method": "Periodic cells of alternating semiconductor and contact, each with two interfaces and its own orientation of the contact, which takes the strain. The learned potential PET-MAD chose each cell's endings and arrangement. Our DFT code then relaxed all but the semiconductor's middle in r²SCAN (PAW, 480 eV). A barrier joins r²SCAN's Fermi level to the bulk's HSE06 band edges through the electrostatic potential in that middle, with spin–orbit coupling in the valence edge. It and the interface energy are means of the cell's two interfaces. The interface energy is against the bulk semiconductor and the strained contact, whose strain energy is the learned potential's, at the chemical potentials given, which are in the middle of any range that is left free, and against the pure element for any added atoms. That with no reservoir has each cell at the potentials that favour it least, of those that the two crystals allow. A relaxation has settled once its forces are under 0.12 eV/Å and the next step promises under 0.03 eV, or once they are under 0.35 eV/Å and two steps have gained under 0.03 eV.", "check_against_measurements": {"summary": "The calculated electron barriers were compared with 84 published values, for cleanly laid metals and a few silicides on 16 semiconductors, and their difference between two semiconductors under one contact was 0.42 eV off (root mean square), or 0.38 eV without two partly finished cases. Diamond, SiC, GaN and ZnO were then set aside, as their barriers had been 0.6 to 1.2 eV off in separate checks of changing the contact, and on the other eleven it was 0.30 eV off, against 0.58 eV for predicting none, with barriers that were 0.16 eV too low on average, and nearly 0.4 eV on ZnS, ZnTe and CdTe. The difference between two contacts on one III–V crystal was worse than predicting none, and so was that between two nitrides or other such compounds on Si or Ge. On Ge, counting a later comparison, six of the seven contacts that were calculated under 0.35 eV measure 0.49 to 0.60. The ordered alloys, InAs, GaSb, AlSb, AlP, BP, BAs, BeTe, CdSe, the polar faces of CdS, compound contacts on any of these but Si and Ge, hole barriers, interface energies and the effect of changing the face are unchecked.", "properties": {"electron barrier": {"bar": "missed, with an error in a change of 0.42 eV, against a bar of 0.40 and 1.50 for predicting no change, once two partly finished cases are counted", "least_change_taken_as_resolved": "0.45 eV"}}, "failed": {"a barrier's change between two contacts on one III–V crystal": "an error in a change of 0.22 eV, against a bar of 0.40 and 0.17 for predicting no change", "a barrier's change between two nitrides or other such compounds on Si or Ge": "an error in a change of 0.36 eV, against a bar of 0.40 and 0.26 for predicting no change"}}, "notes": ["every interface is clean and at 0 K; the search lets the outer 3 to 4 Å of each crystal mix, which for a reactive metal can take up most or all of the contact, as that may be only 11 Å thick", "the search is short and can miss the lowest arrangement, and the barriers have no image lowering or band bending", "the k-mesh is shifted to leave out the zone's centre, so states at a band's very edge aren't sampled; a negative barrier means that the Fermi level lies in the band, and its size is rough", "VASP supplied the band edges' small steps from the k-mesh to the true extrema, and the spin–orbit shift"], "caution": "Some of these results are doubtful; see the notes after them.", "electron_barrier_eV": 0.28, "hole_barrier_eV": 1.05, "hse06_band_gap_eV": 1.34, "interface_energy_J_per_m2": 0.51, "interface_energy_with_no_reservoir_J_per_m2": 1.34, "values_are": "means over the cells", "cells_without_a_result": 0, "barrier_standard_error_eV": 0.28, "barrier_standard_error_is": "from the difference between a cell's two interfaces", "chemical_potentials_against_the_elements_eV": {"In": -0.38, "P": -0.38, "Ti": -0.83, "Si": -0.41}, "cells": [{"contact_face": "(010)", "contact_strains_percent": [5.9, 4.7], "area_angstrom2": 69.7, "formula": "In32P38Si50Ti31", "electron_barrier_eV": 0.28, "hole_barrier_eV": 1.05, "interface_energy_J_per_m2": 0.51, "rough_electron_barriers_at_the_semiconductors_upper_and_lower_faces_from_the_field_in_its_middle_eV": [0.01, 0.56], "k_mesh": [4, 4, 1], "largest_force_eV_per_angstrom": 0.079, "relaxation_settled": true, "thickest_mixed_layer_angstrom": 2.0, "contact_atoms": 81, "contact_atoms_over_3.6_angstrom_from_the_semiconductors": 50, "structure_from_the_learned_potential": {"lattice_angstrom": [[8.349, 0.0, 0.0], [0.0, 8.349, 0.0], [1.792, 0.125, 43.534]], "species": ["Si", "Si", "Si", "Si", "Si", "Si", "Si", "Si", "Si", "Si", "Ti", "Ti", "Ti", "Ti", "Ti", "P", "P", "P", "P", "P", "In", "In", "In", "In", "P", "P", "P", "P", "In", "In", "In", "In", "P", "P", "P", "P", "In", "In", "In", "In", "P", "P", "P", "P", "In", "In", "In", "In", "P", "P", "P", "P", "In", "In", "In", "In", "P", "P", "P", "P", "In", "In", "In", "In", "P", "P", "P", "P", "In", "In", "In", "In", "P", "P", "P", "P", "In", "In", "In", "In", "Ti", "P", "P", "P", "P", "P", "Ti", "Ti", "Ti", "Ti", "Ti", "Si", "Si", "Si", "Si", "Si", "Si", "Si", "Si", "Si", "Si", "Ti", "Ti", "Ti", "Ti", "Ti", "Si", "Si", "Si", "Si", "Si", "Si", "Si", "Si", "Si", "Si", "Ti", "Ti", "Ti", "Ti", "Ti", "Si", "Si", "Si", "Si", "Si", "Si", "Si", "Si", "Si", "Si", "Ti", "Ti", "Ti", "Ti", "Ti", "Si", "Si", "Si", "Si", "Si", "Si", "Si", "Si", "Si", "Si", "Ti", "Ti", "Ti", "Ti", "Ti"], "cartesian_positions_angstrom": [[0.007, 6.283, -15.187], [6.686, 1.265, -15.142], [1.674, 2.95, -15.14], [3.345, 7.948, -15.141], [5.016, 4.617, -15.138], [4.179, 2.106, -15.131], [0.817, 0.444, -15.131], [7.542, 3.765, -15.128], [2.512, 5.453, -15.106], [5.847, 7.108, -15.105], [1.582, 7.146, -13.193], [6.792, 5.414, -13.19], [5.035, 0.464, -13.167], [3.333, 3.745, -13.165], [0.007, 2.094, -13.131], [5.832, 2.881, -12.488], [2.536, 1.32, -12.49], [7.504, 7.815, -12.447], [0.864, 4.748, -12.434], [4.171, 6.263, -12.181], [6.178, 6.469, -10.397], [2.178, 6.048, -10.384], [1.47, 1.936, -10.25], [6.876, 2.242, -10.247], [6.187, 0.147, -8.87], [1.994, 8.171, -8.882], [2.165, 4.023, -8.86], [6.357, 4.353, -8.878], [4.263, 4.159, -7.402], [4.088, 8.365, -7.408], [0.07, 4.22, -7.368], [-0.071, 8.302, -7.371], [4.176, 6.263, -5.925], [4.176, 2.084, -5.908], [0.0, 6.261, -5.863], [0.001, 2.085, -5.928], [6.262, 2.087, -4.428], [6.262, 6.262, -4.428], [2.087, 2.087, -4.428], [2.087, 6.262, -4.428], [6.262, 4.174, -2.952], [6.262, 0.0, -2.952], [2.087, 4.174, -2.952], [2.087, 0.0, -2.952], [0.0, 8.349, -1.476], [0.0, 4.174, -1.476], [4.174, 8.349, -1.476], [4.174, 4.174, -1.476], [0.0, 2.087, 0.0], [0.0, 6.262, 0.0], [4.174, 2.087, 0.0], [4.174, 6.262, 0.0], [2.087, 6.262, 1.476], [2.087, 2.087, 1.476], [6.262, 6.262, 1.476], [6.262, 2.087, 1.476], [2.087, 0.0, 2.952], [2.087, 4.174, 2.952], [6.262, 0.0, 2.952], [6.262, 4.174, 2.952], [4.174, 4.174, 4.428], [4.174, 8.349, 4.428], [0.0, 4.174, 4.428], [0.0, 0.0, 4.428], [4.223, 6.262, 5.911], [4.133, 2.089, 5.932], [-0.004, 6.253, 5.917], [0.008, 2.092, 5.912], [6.254, 2.038, 7.337], [6.281, 6.273, 7.443], [2.052, 2.164, 7.44], [2.12, 6.263, 7.308], [6.263, 4.121, 8.786], [6.316, 0.013, 8.887], [2.035, 8.301, 8.902], [2.128, 4.34, 9.112], [4.298, 3.427, 10.285], [4.224, 0.472, 10.312], [8.235, 3.667, 10.366], [8.288, 0.648, 10.52], [1.794, 6.5, 10.664], [0.169, 5.578, 12.229], [3.467, 7.129, 12.246], [5.142, 3.971, 12.603], [1.808, 2.217, 12.618], [6.749, 0.524, 12.671], [0.929, 8.171, 13.2], [4.305, 1.543, 13.203], [2.634, 4.625, 13.228], [7.66, 2.949, 13.243], [5.978, 6.41, 13.24], [1.8, 6.406, 15.14], [5.134, 8.091, 15.158], [6.82, 4.734, 15.177], [2.642, 0.571, 15.189], [7.647, 7.229, 15.199], [0.95, 3.894, 15.208], [4.289, 5.583, 15.204], [3.45, 3.079, 15.212], [0.133, 1.384, 15.215], [5.969, 2.233, 15.235], [5.145, 3.914, 17.15], [0.136, 5.568, 17.155], [6.793, 0.543, 17.144], [3.453, 7.239, 17.149], [1.802, 2.221, 17.159], [7.642, 3.058, 17.727], [2.632, 4.732, 17.722], [0.957, 8.074, 17.722], [5.968, 6.404, 17.72], [4.301, 1.398, 17.726], [6.809, 4.734, 19.257], [1.797, 6.403, 19.256], [0.125, 1.391, 19.265], [5.133, 8.071, 19.257], [3.469, 3.065, 19.264], [0.963, 3.898, 19.835], [4.303, 5.568, 19.833], [2.631, 0.558, 19.836], [7.639, 7.239, 19.834], [5.971, 2.228, 19.834], [0.126, 5.571, 21.772], [3.467, 7.24, 21.772], [1.796, 2.231, 21.773], [6.806, 0.561, 21.773], [5.136, 3.901, 21.773], [7.639, 3.064, 21.824], [2.63, 4.733, 21.823], [0.96, 8.074, 21.824], [5.97, 6.404, 21.824], [4.3, 1.394, 21.824], [6.808, 4.73, 23.76], [1.798, 6.401, 23.757], [0.125, 1.393, 23.759], [5.136, 8.073, 23.761], [3.47, 3.061, 23.759], [0.962, 3.898, 24.34], [4.304, 5.568, 24.342], [2.631, 0.558, 24.339], [7.639, 7.237, 24.342], [5.971, 2.228, 24.346], [0.132, 5.566, 25.879], [3.464, 7.238, 25.878], [1.798, 2.227, 25.874], [6.803, 0.557, 25.881], [5.142, 3.898, 25.882], [2.647, 4.73, 26.433], [5.972, 6.402, 26.437], [4.295, 1.394, 26.453], [0.948, 8.074, 26.432], [7.65, 3.064, 26.454]]}, "structure_relaxed_in_r2scan": {"lattice_angstrom": [[8.349, 0.0, 0.0], [0.0, 8.349, 0.0], [1.79, 0.127, 43.535]], "species": ["Si", "Si", "Si", "Si", "Si", "Si", "Si", "Si", "Si", "Si", "Ti", "Ti", "Ti", "Ti", "Ti", "P", "P", "P", "P", "P", "In", "In", "In", "In", "P", "P", "P", "P", "In", "In", "In", "In", "P", "P", "P", "P", "In", "In", "In", "In", "P", "P", "P", "P", "In", "In", "In", "In", "P", "P", "P", "P", "In", "In", "In", "In", "P", "P", "P", "P", "In", "In", "In", "In", "P", "P", "P", "P", "In", "In", "In", "In", "P", "P", "P", "P", "In", "In", "In", "In", "Ti", "P", "P", "P", "P", "P", "Ti", "Ti", "Ti", "Ti", "Ti", "Si", "Si", "Si", "Si", "Si", "Si", "Si", "Si", "Si", "Si", "Ti", "Ti", "Ti", "Ti", "Ti", "Si", "Si", "Si", "Si", "Si", "Si", "Si", "Si", "Si", "Si", "Ti", "Ti", "Ti", "Ti", "Ti", "Si", "Si", "Si", "Si", "Si", "Si", "Si", "Si", "Si", "Si", "Ti", "Ti", "Ti", "Ti", "Ti", "Si", "Si", "Si", "Si", "Si", "Si", "Si", "Si", "Si", "Si", "Ti", "Ti", "Ti", "Ti", "Ti"], "cartesian_positions_angstrom": [[0.007, 6.278, -15.187], [6.67, 1.259, -15.139], [1.691, 2.945, -15.139], [3.352, 7.947, -15.14], [5.011, 4.608, -15.138], [4.181, 2.102, -15.144], [0.814, 0.446, -15.138], [7.548, 3.755, -15.138], [2.519, 5.45, -15.126], [5.842, 7.104, -15.125], [1.572, 7.127, -13.23], [6.798, 5.424, -13.23], [5.001, 0.469, -13.197], [3.36, 3.735, -13.196], [0.006, 2.099, -13.151], [5.85, 2.841, -12.497], [2.512, 1.355, -12.497], [7.468, 7.763, -12.445], [0.892, 4.784, -12.442], [4.176, 6.266, -12.16], [6.159, 6.528, -10.388], [2.195, 6.003, -10.387], [1.474, 1.929, -10.251], [6.88, 2.254, -10.25], [6.181, 0.179, -8.838], [1.982, 8.148, -8.889], [2.17, 4.002, -8.837], [6.368, 4.382, -8.887], [4.276, 4.162, -7.405], [4.074, 8.364, -7.406], [0.072, 4.231, -7.371], [-0.07, 8.296, -7.371], [4.175, 6.263, -5.918], [4.175, 2.088, -5.902], [0.0, 6.263, -5.852], [-0.0, 2.088, -5.93], [6.262, 2.087, -4.428], [6.262, 6.262, -4.428], [2.087, 2.087, -4.428], [2.087, 6.262, -4.428], [6.262, 4.174, -2.952], [6.262, 0.0, -2.952], [2.087, 4.174, -2.952], [2.087, 0.0, -2.952], [0.0, 8.349, -1.476], [0.0, 4.174, -1.476], [4.174, 8.349, -1.476], [4.174, 4.174, -1.476], [0.0, 2.087, 0.0], [0.0, 6.262, 0.0], [4.174, 2.087, 0.0], [4.174, 6.262, 0.0], [2.087, 6.262, 1.476], [2.087, 2.087, 1.476], [6.262, 6.262, 1.476], [6.262, 2.087, 1.476], [2.087, 0.0, 2.952], [2.087, 4.174, 2.952], [6.262, 0.0, 2.952], [6.262, 4.174, 2.952], [4.174, 4.174, 4.428], [4.174, 8.349, 4.428], [0.0, 4.174, 4.428], [0.0, 0.0, 4.428], [4.228, 6.266, 5.903], [4.134, 2.09, 5.926], [0.003, 6.255, 5.912], [0.014, 2.09, 5.901], [6.262, 2.049, 7.34], [6.287, 6.281, 7.44], [2.053, 2.164, 7.437], [2.129, 6.267, 7.316], [6.271, 4.14, 8.779], [6.326, 0.016, 8.887], [2.029, 8.313, 8.89], [2.152, 4.314, 9.071], [4.308, 3.428, 10.288], [4.214, 0.481, 10.285], [8.273, 3.684, 10.331], [8.28, 0.671, 10.537], [1.814, 6.529, 10.676], [0.208, 5.539, 12.241], [3.458, 7.216, 12.282], [5.11, 3.96, 12.615], [1.802, 2.216, 12.658], [6.764, 0.54, 12.678], [0.943, 8.167, 13.227], [4.303, 1.49, 13.271], [2.65, 4.619, 13.26], [7.621, 2.972, 13.275], [5.968, 6.408, 13.272], [1.795, 6.394, 15.152], [5.125, 8.071, 15.198], [6.805, 4.726, 15.188], [2.648, 0.557, 15.198], [7.641, 7.226, 15.197], [0.944, 3.888, 15.207], [4.296, 5.574, 15.209], [3.442, 3.051, 15.237], [0.12, 1.395, 15.223], [5.962, 2.231, 15.24], [5.134, 3.904, 17.185], [0.126, 5.572, 17.177], [6.799, 0.55, 17.176], [3.454, 7.226, 17.178], [1.793, 2.225, 17.184], [7.639, 3.06, 17.717], [2.622, 4.729, 17.72], [0.958, 8.071, 17.717], [5.966, 6.401, 17.708], [4.294, 1.391, 17.718], [6.8, 4.732, 19.268], [1.79, 6.402, 19.272], [0.122, 1.392, 19.279], [5.134, 8.07, 19.271], [3.461, 3.061, 19.279], [0.956, 3.899, 19.838], [4.294, 5.567, 19.836], [2.627, 0.552, 19.839], [7.638, 7.234, 19.835], [5.967, 2.229, 19.839], [0.126, 5.57, 21.794], [3.465, 7.236, 21.794], [1.796, 2.228, 21.793], [6.805, 0.559, 21.792], [5.135, 3.898, 21.795], [7.637, 3.064, 21.803], [2.628, 4.732, 21.801], [0.961, 8.071, 21.801], [5.968, 6.402, 21.799], [4.299, 1.391, 21.801], [6.804, 4.733, 23.757], [1.795, 6.403, 23.754], [0.126, 1.393, 23.755], [5.137, 8.073, 23.756], [3.465, 3.063, 23.755], [0.959, 3.899, 24.317], [4.3, 5.563, 24.325], [2.632, 0.557, 24.318], [7.64, 7.242, 24.325], [5.971, 2.228, 24.328], [0.126, 5.566, 25.881], [3.466, 7.239, 25.882], [1.796, 2.228, 25.877], [6.803, 0.558, 25.89], [5.137, 3.898, 25.89], [2.635, 4.728, 26.406], [5.97, 6.403, 26.407], [4.294, 1.398, 26.418], [0.957, 8.078, 26.405], [7.646, 3.057, 26.418]]}}], "notes_on_the_results": {"notes": ["in cell 1 the two interfaces together are rich in the semiconductor's anions, as the search could choose among a face's endings and add atoms; a real contact with fewer to draw on could have another barrier", "at electron barriers under 0.09 eV the Fermi level is inside r²SCAN's own conduction band, whose electrons may hold the barrier up", "in its cell the two crystals have mixed, so the interface isn't abrupt: the barrier there is that of the mixed layer found, and not of the contact's own crystal and face, and the interface energy includes the heat of that reaction, as far as this thin cell and short search let it go", "the search could add or remove atoms at the chemical potentials given, as if from a reservoir, and the interface energy includes what that gained; had the two crystals been their only source, with pure elements left over, the same cells would give 1.34 J/m², or less if those elements reacted in turn"]}, "run_times": ["structure search with the learned potential PET-MAD (151 atoms): 1,088 s on 16 vCPUs (AMD EPYC).", "r²SCAN relaxation in our DFT code (151 atoms): 98 s on 16 vCPUs (AMD EPYC).", "r²SCAN single point in our DFT code (151 atoms): 1,045 s on 16 vCPUs (AMD EPYC)."]}